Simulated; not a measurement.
{"formula": "Zr4Sn2CN", "space_group": "P-3m1", "property": "plasma frequency and Fermi velocity", "method": {"name": "r²SCAN", "program": "The DFT code and BoltzTraP2 26.3.1", "known_error": "In our tests on 28 metals, its plasma frequencies missed the measured ones by 13% in the median and were mostly too high, most of all in the magnets Fe and FeSn, at 1.7 and 2.6 times the measured."}, "notes": ["BoltzTraP2 interpolated the bands from 182 irreducible k-points. The sums over the Fermi surface are at 300 K, without spin–orbit coupling. The plasma frequency is Drude's, unscreened. All electrons are taken to have one mean free path λ, which isn't calculated. Correlations that make electrons heavier are left out."], "structure": {"cell": {"a": 3.341, "c": 14.631}, "sites": [["Zr", "2d", "1/3", "2/3", 0.086], ["Zr", "2d", "1/3", "2/3", 0.4151], ["Sn", "2d", "1/3", "2/3", 0.7487], ["C", "1a", 0, 0, 0], ["N", "1b", 0, 0, 0.5]], "relaxed_in": "r²SCAN", "starting_structure": "a calculated one from the Open Quantum Materials Database"}, "values": {"plasma_frequency_eV": 4.83, "rms_fermi_velocity_1e5_m_per_s": 6.6, "resistivity_times_mean_free_path_1e-16_ohm_m2": 14.8, "lowest_plasma_frequency_eV": 2.8, "highest_plasma_frequency_eV": 5.58, "resistivity_times_mean_free_path_along_best_axis_1e-16_ohm_m2": 11.3, "resistivity_times_mean_free_path_along_worst_axis_1e-16_ohm_m2": 37.9}, "ground_state": {"method": "r²SCAN", "program": "dft", "energy_above_hull_meV_per_atom": 28, "magnetic_order": "none"}, "notes_on_the_results": {"notes": ["The plasma frequency is 5.58 eV in the ab plane and 2.80 along c, with a root mean square of 4.83. On their own k-mesh, these sums have 0.36 states per eV and atom at the Fermi level.", "The resistivity times λ is 11.3 × 10⁻¹⁶ Ω m² in the ab plane and 37.9 along c, with a harmonic mean of 14.8."]}, "run_times": {"this_property": ["r²SCAN single point with band energies (8 atoms, 432 k-points, bands at 88 k-points): 16 s on 4 vCPUs (AMD EPYC).", "r²SCAN single point with band energies, 2 runs (8 atoms, 432 k-points): 7 s (bands at 182 k-points) and 10 s (bands at 320 k-points) on 16 vCPUs (AMD EPYC).", "BoltzTraP2, band interpolation and Boltzmann transport, 2 runs (8 atoms): 7 s (7 bands, 88 irreducible k-points) and 8 s (8 bands, 182 irreducible k-points) on 4 vCPUs (AMD EPYC).", "Together these used 6.6 vCPU-minutes."]}}